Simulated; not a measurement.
{"material": "amorphous SiO₂/largely crystalline HfO₂ with an oxide layer of 75% Li and 25% Pb", "family": "dipole layers between amorphous silica and largely crystalline hafnia", "design": {"dopant": "Li", "codopant": "Pb", "share": 25}, "added_cations_1e14_per_cm2": {"Li": 5.44, "Pb": 1.81}, "method": "Learned potentials made this structure. NEP89 quenched the two films, and PET-MAD relaxed them, and then, with every mass set to 25 u, melted the middle of the stack at 5000 K, held it at 3200 K for 4.5 ps, cooled it to 1400 K in 9 ps and then to 100 K, and relaxed it. r²SCAN at 500 eV (PAW, Γ point, dipole correction) then relaxed it for up to 12 steps, towards 0.12 eV/Å. Atoms tagged 0 stayed where the potentials put them, and those tagged 2 moved as one body. The undoped stacks' and crystalline oxides' values were calculated beforehand in the DFT code, with the same PAW files. A threshold shift is the vacuum step of a blank, which is the same stack with a layer of HfO₂, less this stack's.", "check_against_measurements": "This method missed its check: for six elements, differences between mean shifts were 0.32 V off, where 0.25 was allowed and predicting no change gives 0.44. That supports a large change's direction, and not its size. The other quantities are unchecked. No measured shift was compared for Li. No measured shift was compared for Pb.", "limits": "There is no silicon channel, gate metal or fixed charge, and the layer was put at the interface by hand. The potentials have no explicit long-range electrostatics. PET-MAD's energies favour large dipoles more than r²SCAN's do, so it probably exaggerates differences between layers. The slab's free faces can set its gap. The melt's height is fixed by an assumed volume for each oxide, which the added thickness mostly repeats.", "note": "This is one small glass. Its step scatters from glass to glass by 0.6 to 1.2 V, depending on the layer, so only the mean of many is a prediction. A state's shares are as the DFT code divides it among the atoms, and another division would give other shares.", "zero_of_the_shifts": "The blank only adds HfO₂ to HfO₂, which should shift nothing, yet its vacuum step lies 0.26 ± 0.05 V from that of the stack with no layer, for an unknown cause. So the zero of these shifts is unsure by about that much, and those from the blank were mostly more negative than the measured ones.", "threshold_shift_of_all_cells_V": {"mean": -0.996, "standard_error": 0.079, "cells": 126, "mean_from_the_stack_with_no_layer": -0.726}, "r2SCAN": {"vacuum_step_hafnia_less_silica_eV": -0.013, "slab_gap_eV": 3.851, "highest_filled_state_shares": {"O": 0.95, "Si": 0.0, "Hf": 0.05, "Li": 0.0, "Pb": 0.0}, "lowest_empty_state_shares": {"O": 0.44, "Si": 0.04, "Hf": 0.01, "Li": 0.03, "Pb": 0.48}, "threshold_shift_V": -1.677, "largest_force_left_eV_per_angstrom": 0.067, "dopants": {"Li": {"effective_coordination_number": 2.6, "oxygen_bond_angstrom": 1.946, "share_of_its_oxygens_on_Si": 0.64, "share_of_its_oxygens_on_Hf": 0.71}, "Pb": {"effective_coordination_number": 3.71, "oxygen_bond_angstrom": 2.38, "share_of_its_oxygens_on_Si": 0.75, "share_of_its_oxygens_on_Hf": 0.5}}, "Si_O_Si_bridges": 39, "oxygens_on_one_Si": 18, "O_O_bonds": 0}, "structure_from_the_learned_potentials": {"cell_angstrom": [10.5, 10.5, 28.0], "elements": "O O O O O O O O O Si O O Si Si O Si Si Si O O O O O O O Si O O O O O Si O O O O O O O O O O Si Si Si O Si O O O Si O O O Si Si O O Si Si Si O Si O Si Si O O Si O Si Si O Hf O O O O O O O Hf Hf O O O Hf Hf O Hf O O O Hf Hf O Hf O O O Hf O O O O O O Hf O O O O Hf O O Hf O Hf Hf O O O O Hf O Hf O O O O O Hf O Hf Hf O Hf Hf O Hf O Hf O O Li O Li Li O Pb O Li O O Li Pb Li", "tags": "1001000100101011101011011101100011011110001100100000001011101111101100002221211212211121211222111111121212112122211111221221121112222212212221221111111111111", "positions_angstrom": [[4.421, 2.967, 8.821], [7.977, 2.748, 6.936], [0.426, 9.484, 7.519], [1.48, 10.076, 10.879], [2.584, 2.646, 5.809], [4.185, 0.449, 6.27], [9.515, 9.741, 5.332], [1.622, 5.609, 9.948], [2.039, 4.202, 7.835], [7.746, 1.691, 8.132], [3.47, 9.096, 15.321], [6.371, 1.012, 7.675], [3.238, 1.843, 9.228], [0.568, 9.525, 5.892], [9.941, 1.617, 15.381], [5.106, 4.368, 9.354], [1.98, 6.044, 11.475], [9.56, 9.828, 8.306], [7.498, 0.459, 11.812], [1.297, 8.131, 5.395], [8.38, 6.138, 10.228], [4.157, 0.599, 9.794], [8.597, 4.931, 5.695], [7.886, 8.3, 12.3], [7.631, 2.145, 9.714], [3.535, 2.69, 14.141], [0.085, 3.268, 6.307], [5.799, 9.614, 13.311], [6.038, 9.233, 10.626], [8.351, 9.051, 7.551], [9.152, 0.88, 8.136], [5.559, 10.349, 6.928], [3.53, 6.075, 11.844], [1.223, 4.913, 12.348], [2.138, 6.81, 7.571], [2.264, 2.48, 10.308], [9.647, 9.328, 9.866], [8.646, 2.78, 12.296], [4.119, 3.996, 13.384], [9.245, 4.48, 8.279], [2.243, 1.184, 7.961], [7.773, 6.522, 7.646], [6.798, 9.507, 12.055], [2.407, 8.854, 11.396], [9.147, 3.828, 6.771], [1.614, 5.299, 5.512], [4.755, 5.098, 12.358], [8.038, 7.598, 5.309], [1.598, 0.23, 5.559], [6.657, 4.666, 8.906], [1.607, 3.85, 6.317], [4.051, 5.562, 8.829], [10.165, 6.702, 6.675], [6.602, 9.758, 5.788], [8.275, 1.732, 11.174], [1.216, 6.734, 6.236], [0.869, 8.856, 14.627], [2.958, 8.991, 12.912], [4.737, 9.595, 9.699], [2.69, 1.112, 6.392], [8.86, 1.818, 16.579], [1.398, 7.559, 11.544], [10.392, 10.219, 11.08], [3.552, 8.623, 10.283], [2.384, 8.373, 14.362], [8.066, 5.465, 8.826], [5.213, 4.355, 10.984], [9.834, 1.197, 10.74], [8.619, 6.443, 6.273], [5.19, 9.317, 8.16], [2.451, 5.576, 8.583], [8.099, 9.102, 5.939], [5.413, 4.058, 20.873], [3.944, 7.558, 22.261], [2.648, 2.311, 22.636], [8.395, 5.401, 16.815], [5.09, 9.308, 22.686], [6.025, 7.693, 16.475], [6.001, 0.186, 15.978], [7.943, 4.059, 20.683], [3.498, 1.294, 13.325], [6.53, 5.808, 21.164], [1.279, 2.311, 21.161], [1.758, 4.402, 17.012], [6.476, 5.827, 19.028], [0.77, 7.343, 17.116], [1.281, 9.31, 21.158], [4.558, 0.06, 14.529], [10.342, 2.308, 22.687], [2.768, 0.357, 18.505], [2.442, 6.746, 14.468], [2.649, 9.313, 22.633], [2.647, 5.814, 22.634], [3.944, 0.558, 22.263], [10.465, 5.55, 17.426], [3.789, 8.839, 18.296], [3.033, 4.297, 18.576], [9.994, 9.917, 12.586], [1.983, 2.369, 18.699], [9.448, 5.31, 19.045], [9.56, 8.318, 13.814], [2.694, 7.56, 20.676], [1.369, 9.383, 19.05], [5.088, 5.807, 22.686], [8.461, 0.424, 17.298], [7.898, 5.811, 22.64], [4.516, 2.14, 15.348], [5.673, 2.116, 17.197], [0.163, 4.06, 20.874], [6.664, 9.047, 18.724], [0.164, 7.56, 20.873], [10.342, 9.31, 22.686], [9.194, 7.559, 22.266], [10.061, 6.405, 13.932], [6.939, 2.519, 18.852], [7.799, 4.439, 18.527], [10.36, 4.344, 15.554], [1.19, 5.193, 14.336], [3.942, 4.057, 22.264], [7.944, 0.56, 20.682], [1.454, 5.732, 19.095], [7.9, 2.312, 22.641], [7.945, 7.558, 20.682], [1.049, 2.495, 16.557], [8.545, 8.771, 15.373], [6.531, 2.31, 21.166], [4.581, 0.932, 18.226], [9.768, 2.669, 17.674], [4.654, 3.715, 17.639], [2.693, 0.56, 20.677], [5.416, 0.56, 20.874], [9.196, 0.558, 22.265], [0.165, 0.56, 20.87], [1.279, 5.811, 21.16], [2.2, 7.588, 18.541], [5.09, 2.309, 22.691], [6.532, 9.309, 21.163], [7.21, 9.357, 16.772], [5.418, 7.559, 20.873], [9.194, 4.059, 22.268], [7.899, 9.312, 22.639], [5.392, 7.489, 18.333], [2.691, 4.06, 20.679], [10.341, 5.81, 22.688], [8.434, 1.135, 19.045], [7.541, 2.701, 16.198], [8.401, 7.938, 10.343], [7.342, 6.305, 11.85], [2.054, 3.168, 14.687], [0.314, 3.447, 10.44], [1.794, 0.648, 16.747], [9.62, 1.434, 13.542], [5.885, 5.97, 13.072], [3.777, 6.228, 18.268], [5.582, 7.144, 14.632], [8.176, 4.616, 14.767], [0.63, 9.47, 16.438]]}, "structure_after_r2SCAN": {"cell_angstrom": [10.5, 10.5, 28.0], "elements": "O O O O O O O O O Si O O Si Si O Si Si Si O O O O O O O Si O O O O O Si O O O O O O O O O O Si Si Si O Si O O O Si O O O Si Si O O Si Si Si O Si O Si Si O O Si O Si Si O Hf O O O O O O O Hf Hf O O O Hf Hf O Hf O O O Hf Hf O Hf O O O Hf O O O O O O Hf O O O O Hf O O Hf O Hf Hf O O O O Hf O Hf O O O O O Hf O Hf Hf O Hf Hf O Hf O Hf O O Li O Li Li O Pb O Li O O Li Pb Li", "tags": "1001000100101011101011011101100011011110001100100000001011101111101100002221211212211121211222111111121212112122211111221221121112222212212221221111111111111", "positions_angstrom": [[4.423, 2.976, 8.817], [7.977, 2.748, 6.936], [0.426, 9.484, 7.519], [1.412, 10.195, 10.856], [2.584, 2.646, 5.809], [4.185, 0.449, 6.27], [9.515, 9.741, 5.332], [1.578, 5.64, 9.921], [2.039, 4.202, 7.835], [7.746, 1.691, 8.132], [3.297, 9.316, 15.23], [6.371, 1.012, 7.675], [3.224, 1.87, 9.226], [0.568, 9.525, 5.892], [9.62, 1.725, 15.274], [5.103, 4.377, 9.349], [1.881, 6.141, 11.448], [9.56, 9.828, 8.306], [7.408, 0.46, 11.705], [1.297, 8.131, 5.395], [8.393, 6.117, 10.235], [4.14, 0.624, 9.785], [8.597, 4.931, 5.695], [7.807, 8.325, 12.273], [7.583, 2.193, 9.68], [3.272, 2.775, 13.937], [0.085, 3.268, 6.307], [5.707, 9.663, 13.252], [5.922, 9.191, 10.618], [8.351, 9.051, 7.551], [9.152, 0.88, 8.136], [5.559, 10.349, 6.928], [3.445, 6.195, 11.745], [1.133, 5.044, 12.351], [2.138, 6.81, 7.571], [2.245, 2.544, 10.276], [9.633, 9.362, 9.868], [8.492, 2.796, 12.291], [3.911, 4.109, 13.274], [9.245, 4.48, 8.279], [2.243, 1.184, 7.961], [7.773, 6.522, 7.646], [6.711, 9.52, 12.007], [2.312, 8.934, 11.322], [9.147, 3.828, 6.771], [1.614, 5.299, 5.512], [4.622, 5.196, 12.3], [8.038, 7.598, 5.309], [1.598, 0.23, 5.559], [6.657, 4.666, 8.906], [1.607, 3.85, 6.317], [4.051, 5.562, 8.829], [10.165, 6.702, 6.675], [6.602, 9.758, 5.788], [8.183, 1.763, 11.143], [1.216, 6.734, 6.236], [0.734, 9.044, 14.52], [2.872, 9.076, 12.831], [4.67, 9.603, 9.673], [2.69, 1.112, 6.392], [8.518, 2.03, 16.424], [1.286, 7.653, 11.447], [10.326, 10.308, 11.069], [3.426, 8.674, 10.184], [2.239, 8.531, 14.296], [8.066, 5.465, 8.826], [5.172, 4.418, 10.976], [9.758, 1.276, 10.72], [8.619, 6.443, 6.273], [5.19, 9.317, 8.16], [2.451, 5.576, 8.583], [8.099, 9.102, 5.939], [4.961, 4.347, 20.582], [3.491, 7.848, 21.969], [2.195, 2.601, 22.344], [8.009, 5.557, 16.484], [4.638, 9.597, 22.395], [5.741, 7.96, 16.3], [5.774, 0.386, 15.817], [7.49, 4.349, 20.392], [3.312, 1.399, 13.092], [6.077, 6.097, 20.873], [0.826, 2.6, 20.87], [1.482, 4.748, 16.597], [6.03, 6.119, 18.737], [0.316, 7.552, 16.841], [0.828, 9.599, 20.867], [4.388, 0.193, 14.343], [9.889, 2.597, 22.396], [2.389, 0.573, 18.237], [2.311, 6.914, 14.409], [2.196, 9.602, 22.342], [2.194, 6.103, 22.343], [3.491, 0.847, 21.972], [10.025, 5.768, 17.159], [3.336, 9.121, 18.059], [2.67, 4.592, 18.266], [9.864, 9.997, 12.544], [1.6, 2.69, 18.329], [8.981, 5.674, 18.772], [9.422, 8.435, 13.826], [2.241, 7.849, 20.385], [0.91, 9.647, 18.75], [4.636, 6.097, 22.395], [8.13, 0.68, 17.222], [7.445, 6.1, 22.349], [4.222, 2.24, 15.155], [5.322, 2.335, 16.982], [-0.289, 4.35, 20.583], [6.22, 9.34, 18.545], [-0.288, 7.85, 20.582], [9.889, 9.599, 22.395], [8.742, 7.849, 21.975], [9.957, 6.557, 13.914], [6.554, 2.811, 18.593], [7.362, 4.748, 18.248], [10.04, 4.399, 15.329], [1.052, 5.326, 14.38], [3.49, 4.346, 21.973], [7.491, 0.849, 20.39], [1.018, 5.962, 18.786], [7.447, 2.601, 22.35], [7.492, 7.848, 20.391], [0.717, 2.715, 16.353], [8.415, 8.997, 15.359], [6.078, 2.599, 20.875], [4.195, 1.182, 17.987], [9.396, 2.945, 17.49], [4.288, 3.965, 17.353], [2.24, 0.849, 20.386], [4.963, 0.849, 20.583], [8.743, 0.848, 21.973], [-0.288, 0.849, 20.579], [0.826, 6.1, 20.869], [1.74, 7.844, 18.269], [4.637, 2.598, 22.399], [6.079, 9.598, 20.872], [6.959, 9.582, 16.667], [4.965, 7.848, 20.582], [8.741, 4.348, 21.976], [7.446, 9.601, 22.348], [4.956, 7.795, 18.095], [2.238, 4.349, 20.388], [9.888, 6.099, 22.397], [8.183, 1.532, 18.881], [7.204, 2.853, 15.925], [8.633, 7.874, 10.505], [7.201, 6.354, 11.789], [1.789, 3.232, 14.474], [0.304, 3.508, 10.5], [1.446, 0.857, 16.49], [9.42, 1.458, 13.481], [5.747, 6.064, 13.02], [3.349, 6.52, 17.983], [5.451, 7.316, 14.497], [7.921, 4.624, 14.441], [0.174, 9.807, 16.251]]}, "run_times": ["melt and quench of 2 cells with the learned potential PET-MAD, 64 runs (157 atoms): 3,296 to 5,521 s each on 4 vCPUs (AMD EPYC, Intel Xeon).", "r²SCAN relaxation, 126 runs (157 atoms): 100 to 691 s each on 16 vCPUs (AMD EPYC, Intel Xeon).", "HSE06 single point, 4 runs (157 atoms): 333 to 671 s each on 16 vCPUs (AMD EPYC, Intel Xeon)."]}